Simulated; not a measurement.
{"material": "amorphous Ta₆₅Al₂₇Hf₈ oxide", "nominal_atomic_percent": {"Al": 8.46, "Hf": 2.51, "O": 68.65, "Ta": 20.38}, "how_its_cells_were_made": "The learned potential PET-MAD-S 1.6 cooled 6 melts of about 100 atoms (starting temperature 3900 to 4400 K) at 87 to 96 K/ps, with its pressure corrected to DFT's, to 45% of their starting temperature, and then to 300 K in a few ps. VASP, in r²SCAN+rVV10 without spin, then relaxed each glass's atoms and volume at 0 K. Springs kept the hot anions from pairing. So fast a quench leaves more disorder than a real glass has, and the composition may really crystallise or unmix.", "cells": 6, "density": {"method": "The volume that VASP's r²SCAN+rVV10 gave after the learned potential's quench.", "known_error": "It was 4% from the measured density (root mean square) in 45 oxide glasses and dense films.", "g_per_cm3": 6.78}, "thermal_conductivity": {"method": "Calculated by the harmonic theory of Allen and Feldman, in r²SCAN+rVV10 without spin, by our plane-wave PAW DFT code. That relaxed each cell's atoms again at its volume, to 0.003 eV/Å, and found its force constants by perturbation theory, at 500 eV and Γ. They were interpolated to 4×4×4 wavevectors, with the long-ranged forces of the Born charges. A mode's diffusivity sums its couplings to the others by the heat flux, and we gave that sum's delta function a Gaussian's standard deviation of 1.2 meV, which is four spacings of the lower half of the modes. The modes have Bose–Einstein statistics, and the structure is frozen at every temperature. Anharmonicity, the long free paths of sound waves, any electrons' heat and a film's interfaces are left out.", "known_error": "It usually reads low, and it failed its check on films. For about 55 bulk oxide glasses at room temperature, it gave a median 0.8 of the measured value, and 0.65 to 1.1 for eight in ten. About a quarter of those were measured as diffusivities, which we multiplied by our own heat capacities. For 19 oxide and nitride films the median was 0.8 too, but that range was 0.5 to 1.6, and it predicted the changes between one laboratory's films no better than assuming none. In–Zn and In–Ga–Zn oxides read 0.45 to 0.75, and no oxide of Hf or Zr could be checked. Other temperatures are nearly unchecked, and the cold values can be much lower still, as Si₃N₄'s was at 100 K.", "numerical_tests": "In tests on three to fourteen oxide cells each, other k-points, a higher cutoff or HSE06 moved the value at 300 K by under 2%. Twice the atoms moved Al₂O₃'s by 2%, and SiO₂'s by −1 ± 8%. VASP's force constants, with our own sum, agreed within 3% in two cells.", "at_300_k_w_per_m_k": 0.681, "its_standard_error_over_the_cells": 0.01, "by_cell_at_300_k_w_per_m_k": {"1": 0.654, "2": 0.711, "3": 0.642, "4": 0.689, "5": 0.706, "6": 0.683}, "thermal_diffusivity_at_300_k_mm2_per_s": 0.307, "by_temperature_w_per_m_k": {"100 K": 0.336, "150 K": 0.461, "200 K": 0.555, "250 K": 0.626, "300 K": 0.681, "400 K": 0.754, "500 K": 0.798, "600 K": 0.825}}, "minimum_thermal_conductivity": {"method": "Cahill and Pohl's formula, for comparison, with the speeds of sound from Voigt's averages of VASP's r²SCAN+rVV10 elastic constants. For those a learned potential proposed how the ions follow a strain.", "known_error": "For about 75 oxides and nitrides, the value at 300 K was a median 1.0 times the measured one, and 0.7 to 1.6 for eight in ten. Such cells' Young's moduli average about a fifth under the measured ones, so the speeds are probably a tenth low.", "longitudinal_and_transverse_speeds_km_per_s": [4.38, 2.41], "at_300_k_w_per_m_k": 0.83, "at_high_temperature_w_per_m_k": 0.91}, "thermodynamics": {"method": "Our harmonic sums over the same r²SCAN+rVV10 modes of our DFT code, at constant volume.", "known_error": "They weren't checked against measurements. They leave out anharmonicity, expansion, the glass transition and the configurational entropy.", "heat_capacity_j_per_g_k": {"100 K": 0.133, "150 K": 0.2, "200 K": 0.253, "250 K": 0.295, "300 K": 0.327, "400 K": 0.37, "500 K": 0.396, "600 K": 0.412}, "vibrational_entropy_at_300_k_j_per_k_and_mole_of_atoms": 18.8, "zero_point_energy_mev_per_atom": 76.0}, "vibrations": {"method": "Our sums over the same harmonic r²SCAN+rVV10 modes and Allen–Feldman diffusivities of our DFT code, with the cells pooled. A participation ratio is 1 where all atoms share a mode's energy equally.", "known_error": "They weren't checked against measurements. In four cells of various glasses, VASP's wavenumbers agreed within about 5 cm⁻¹ (root mean square). So small a cell describes the lowest band poorly, and overstates a localised mode's participation ratio.", "columns": ["per cent of the modes", "their mean diffusivity in mm²/s", "per cent of the conductivity at 300 K", "their mean participation ratio at Γ", "per cent of the infrared intensity at Γ, by the Born charges of every cell"], "by_wavenumber_per_cm": {"0 to 100": [9.5, 0.502, 21.6, 0.22, 0.7], "100 to 200": [16.2, 0.335, 23.6, 0.32, 3.4], "200 to 300": [15.4, 0.304, 18.9, 0.39, 10.4], "300 to 400": [13.1, 0.276, 13.2, 0.36, 11.7], "400 to 500": [11.7, 0.203, 7.5, 0.27, 12.9], "500 to 600": [10.0, 0.178, 4.7, 0.22, 16.9], "600 to 700": [8.3, 0.239, 4.2, 0.21, 20.9], "700 to 800": [6.0, 0.304, 3.1, 0.22, 12.7], "800 to 900": [4.8, 0.348, 2.2, 0.21, 6.0], "900 to 1000": [4.4, 0.194, 0.9, 0.13, 3.5], "1000 to 1100": [0.6, 0.082, 0.0, 0.05, 0.7]}}, "dielectric_response": {"method": "Perturbation theory in r²SCAN+rVV10 by our DFT code, on a shifted 2×2×2 mesh, with the ions' part from the harmonic modes at Γ. One soft mode can dominate that part in a cell, so these are medians over every cell.", "known_error": "These weren't themselves checked against measurements. In 356 oxide cells both constants were a median 2% above those of a method in VASP, whose static constant erred by about 25% against measured oxides. That one was 1.6 to 1.8 times too high for five of nine films with much La or Zr, and only 0.4 to 0.6 of the four highest measured constants, those of Nb₂O₅, SrTa₂O₆, LaLuO₃ and a bismuth borate.", "electronic_dielectric_constant": 3.87, "static_dielectric_constant": 15.7, "mean_born_charges_e": {"Al": 3.15, "Hf": 5.21, "O": -2.3, "Ta": 5.79}}, "run_times": ["r²SCAN+rVV10 relaxation, perturbation theory with a field and Allen–Feldman sums in our DFT code, 6 runs (99 to 102 atoms): 579 to 688 s each on 16 vCPUs (AMD EPYC)."]}